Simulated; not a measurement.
{"series": "Wet etching of Si(NH₂)₃–NHSi(OH)₃, with 3 further water molecules", "what_changes": "the etchant", "about": "These values are gathered from the members' own records, and the series may have further members that aren't given here. A pair of members is compared in the methods that have both. The methods disagree on it if two put it in opposite orders, each by more than any stated margin, and it's otherwise too close to tell if one is within that margin. Signs are counted likewise. A percentage is null where the mean size is within the margin. Agreement between methods doesn't show that they're right.", "quantities": [{"quantity": "the free-energy barrier at 25 °C, in kJ/mol, as the largest rise from the separate reactants, their complex or an intermediate", "methods_and_checks": ["Each cluster is a free molecule, whose name gives the bond that breaks after a dash, or as atoms 1 and 2 of its SMILES, and one step's rate isn't a film's etch rate. The functionals' values are def2-TZVPD single points by PySCF 2.15.1, in SMD water unless another continuum is named, on B3LYP-D4's structures, which a learned potential proposed, and with B3LYP-D4's vibrations. Any CCSD(T) is Psi4 1.11's DLPNO, with MP2's correction to the basis limit and ωB97M-V's solvation. The separate reactants are the cluster alone, and the etchant with its waters, each at 1 mol/L but for water, which is pure. Every method's barrier is along the path whose top is the lowest found by ωB97M-V, though it may start from a minimum beside that path, and every method's highest free energy is on that same path, which needn't be the lowest by the other methods. These calculations missed their check against measurements. ωB97M-V's barriers are 13 kJ/mol (17%) off on average for molecules in water, and order 49 of 53 clearly different pairs rightly, but its differences are about as far off as the measured ones are large. Against films' etch rates it's 27 kJ/mol (30%) off for Si, Ge and their compounds, and 44 (54%) too low for metals' oxides. It orders only 24 of 35 clear pairs of films rightly, and wrongly makes nitride faster than silica in dilute HF, and Ge slower than Si in H₂O₂.", {"for": ["OH⁻", "H₃O⁺ (hydrolysis)"], "about": "Water's own path also runs in such a bath, so a barrier above water's doesn't mean that this etchant slows the step."}, {"for": ["HF with H₃O⁺"], "about": "The etchant's parts start together, and the cost of bringing them together from a dilute bath is left out."}]}, {"quantity": "the path's highest free energy above the separate reactants at 25 °C, in kJ/mol", "methods_and_checks": ["Each cluster is a free molecule, whose name gives the bond that breaks after a dash, or as atoms 1 and 2 of its SMILES, and one step's rate isn't a film's etch rate. The functionals' values are def2-TZVPD single points by PySCF 2.15.1, in SMD water unless another continuum is named, on B3LYP-D4's structures, which a learned potential proposed, and with B3LYP-D4's vibrations. Any CCSD(T) is Psi4 1.11's DLPNO, with MP2's correction to the basis limit and ωB97M-V's solvation. The separate reactants are the cluster alone, and the etchant with its waters, each at 1 mol/L but for water, which is pure. Every method's barrier is along the path whose top is the lowest found by ωB97M-V, though it may start from a minimum beside that path, and every method's highest free energy is on that same path, which needn't be the lowest by the other methods. These calculations missed their check against measurements. ωB97M-V's barriers are 13 kJ/mol (17%) off on average for molecules in water, and order 49 of 53 clearly different pairs rightly, but its differences are about as far off as the measured ones are large. Against films' etch rates it's 27 kJ/mol (30%) off for Si, Ge and their compounds, and 44 (54%) too low for metals' oxides. It orders only 24 of 35 clear pairs of films rightly, and wrongly makes nitride faster than silica in dilute HF, and Ge slower than Si in H₂O₂.", {"for": ["OH⁻", "H₃O⁺ (hydrolysis)"], "about": "Water's own path also runs in such a bath, so a barrier above water's doesn't mean that this etchant slows the step."}, {"for": ["HF with H₃O⁺"], "about": "The etchant's parts start together, and the cost of bringing them together from a dilute bath is left out."}], "members": [{"member": "water", "ωB97M-V": 46.8, "PBE0-D3(BJ)": 46.3, "r²SCAN-D4": 39.5, "LC-ωPBE-D3(BJ)": 46.1, "ωB97M-V in C-PCM": 51.3}, {"member": "OH⁻", "ωB97M-V": 48.6, "PBE0-D3(BJ)": 45.9, "r²SCAN-D4": 38.7, "LC-ωPBE-D3(BJ)": 51.6}, {"member": "H₃O⁺ (hydrolysis)", "ωB97M-V": 2.2, "PBE0-D3(BJ)": -5.4, "r²SCAN-D4": -6.5, "LC-ωPBE-D3(BJ)": -2.6, "ωB97M-V in C-PCM": -3.9}, {"member": "HF", "ωB97M-V": 4.9, "PBE0-D3(BJ)": 10.0, "r²SCAN-D4": 3.1, "LC-ωPBE-D3(BJ)": 5.7, "ωB97M-V in C-PCM": 8.3}, {"member": "F⁻", "ωB97M-V": 50.0, "PBE0-D3(BJ)": 52.2, "r²SCAN-D4": 42.8, "LC-ωPBE-D3(BJ)": 57.5, "ωB97M-V in C-PCM": 54.0}, {"member": "HF₂⁻", "ωB97M-V": 31.6, "PBE0-D3(BJ)": 28.6, "r²SCAN-D4": 17.7, "LC-ωPBE-D3(BJ)": 32.9, "ωB97M-V in C-PCM": 39.1}, {"member": "HF with H₃O⁺", "ωB97M-V": -27.7, "PBE0-D3(BJ)": -24.4, "r²SCAN-D4": -28.9, "LC-ωPBE-D3(BJ)": -29.5, "ωB97M-V in C-PCM": -32.6}, {"member": "H₃PO₄", "ωB97M-V": 3.1, "PBE0-D3(BJ)": -1.5, "r²SCAN-D4": -4.5, "LC-ωPBE-D3(BJ)": -1.3, "ωB97M-V in C-PCM": 1.4}]}, {"quantity": "the free energy of the whole reaction with the neutral reagent, between separate molecules with no explicit water at 25 °C, in kJ/mol", "methods_and_checks": ["Each cluster is a free molecule, whose name gives the bond that breaks after a dash, or as atoms 1 and 2 of its SMILES, and one step's rate isn't a film's etch rate. The functionals' values are def2-TZVPD single points by PySCF 2.15.1, in SMD water unless another continuum is named, on B3LYP-D4's structures, which a learned potential proposed, and with B3LYP-D4's vibrations. Any CCSD(T) is Psi4 1.11's DLPNO, with MP2's correction to the basis limit and ωB97M-V's solvation. The separate reactants are the cluster alone, and the etchant with its waters, each at 1 mol/L but for water, which is pure.", "Against eight measured equilibria, ωB97M-V's net reactions are 28 kJ/mol (109%) too favourable for the four in which HF replaces a borate's OH, and 6 (47%) off on average for the rest.", {"for": ["HF"], "about": "Against the NBS tables (Wagman et al., J. Phys. Chem. Ref. Data 11, Suppl. 2, 1982), ωB97M-V in SMD hydrates a lone HF 14 kJ/mol (43%) too weakly, and a water 4 kJ/mol (16%) too strongly, which by itself makes the side with HF too high."}], "members": [{"member": "water", "ωB97M-V": -39.5, "PBE0-D3(BJ)": -31.8, "r²SCAN-D4": -38.0, "LC-ωPBE-D3(BJ)": -33.9, "CCSD(T)": -38.3, "ωB97M-V in C-PCM": -43.8}, {"member": "HF", "ωB97M-V": -85.6, "PBE0-D3(BJ)": -76.2, "r²SCAN-D4": -85.2, "LC-ωPBE-D3(BJ)": -79.8, "CCSD(T)": -83.1, "ωB97M-V in C-PCM": -86.9}, {"member": "H₃PO₄", "note": "The form of N[Si](N)(N)OP(=O)(O)O that is used has NH₃(Si) and O(P) in place of the named form's NH₂(Si) and OH(P), since none was found that is clearly lower by ωB97M-V.", "ωB97M-V": -74.1, "PBE0-D3(BJ)": -71.5, "r²SCAN-D4": -75.7, "LC-ωPBE-D3(BJ)": -76.5, "CCSD(T)": -73.1, "ωB97M-V in C-PCM": -65.2}], "agreement": {"margin": 4.0, "all methods": {"on_each_member's_sign": {"agree": 3, "disagree": 0}, "on_each_pair's_order": {"agree": 2, "disagree": 0, "too_close_to_tell": 1}}, "PBE0-D3(BJ) against ωB97M-V": {"on_each_member's_sign": {"agree": 3, "disagree": 0}, "on_each_pair's_order": {"agree": 3, "disagree": 0}, "mean_difference": 6.57, "mean_absolute_difference_as_percent_of_the_mean_size": 9.9, "mean_absolute_difference_in_changes_between_members_as_percent_of_their_mean_size": 14.8}, "r²SCAN-D4 against ωB97M-V": {"on_each_member's_sign": {"agree": 3, "disagree": 0}, "on_each_pair's_order": {"agree": 3, "disagree": 0}, "mean_difference": 0.1, "mean_absolute_difference_as_percent_of_the_mean_size": 1.8, "mean_absolute_difference_in_changes_between_members_as_percent_of_their_mean_size": 6.7}, "LC-ωPBE-D3(BJ) against ωB97M-V": {"on_each_member's_sign": {"agree": 3, "disagree": 0}, "on_each_pair's_order": {"agree": 2, "disagree": 0, "too_close_to_tell": 1}, "mean_difference": 3.0, "mean_absolute_difference_as_percent_of_the_mean_size": 6.9, "mean_absolute_difference_in_changes_between_members_as_percent_of_their_mean_size": 17.8}, "CCSD(T) against ωB97M-V": {"on_each_member's_sign": {"agree": 3, "disagree": 0}, "on_each_pair's_order": {"agree": 3, "disagree": 0}, "mean_difference": 1.57, "mean_absolute_difference_as_percent_of_the_mean_size": 2.4, "mean_absolute_difference_in_changes_between_members_as_percent_of_their_mean_size": 3.3}, "ωB97M-V in C-PCM against ωB97M-V": {"on_each_member's_sign": {"agree": 3, "disagree": 0}, "on_each_pair's_order": {"agree": 3, "disagree": 0}, "mean_difference": 1.1, "mean_absolute_difference_as_percent_of_the_mean_size": 7.3, "mean_absolute_difference_in_changes_between_members_as_percent_of_their_mean_size": 28.6}}}]}